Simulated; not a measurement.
{"formula": "Cs3HgH5", "space_group": "I4/mcm", "property": "electric field gradients and quadrupole couplings", "method": {"name": "r²SCAN", "program": "dft", "known_error": "These runs use's own PAW data, which differ from the ground state's."}, "notes": ["The gradients are for atoms at rest. Vzz is the tensor's principal value of largest size. A coupling is the size of eQVzz/h, for the isotope's tabulated quadrupole moment Q (Stone, IAEA, INDC(NDS)-0833, 2021). A site's number counts its element's sites in the structure's order.", "Spin–orbit coupling is left out, which can move the gradients at and beside Hg. In our tests it moved some heavy elements' by next to nothing, and Bi's in Bi₂Se₃ by over half.", "We haven't compared a gradient at Hg with measurement, so the known error doesn't cover it.", "Our tests had no ²H.", "The remaining notes are on the crystal's structure and ground state.", "The gap in r²SCAN is typically 20 to 30% too narrow, by our tests."], "structure": {"cell": {"a": 8.395, "c": 12.651}, "sites": [["Cs", "4a", 0, 0, 0.25], ["Cs", "8h", 0.1804, 0.6804, 0], ["Hg", "4b", 0, 0.5, 0.25], ["H", "4c", 0, 0, 0], ["H", "16l", 0.1219, 0.6219, 0.3351]], "relaxed_in": "r²SCAN", "starting_structure": "a calculated one from the Alexandria database"}, "values": {"sites": {"Cs1": {"Vzz_1e21_V_per_m2": -3.3, "asymmetry": 0.0, "isotope": "133Cs", "quadrupole_coupling_size_MHz": 0.274, "highest_NQR_line_MHz": 0.059}, "Cs2": {"Vzz_1e21_V_per_m2": -4.63, "asymmetry": 0.6, "isotope": "133Cs", "quadrupole_coupling_size_MHz": 0.384, "highest_NQR_line_MHz": 0.079}, "Hg": {"Vzz_1e21_V_per_m2": -4.03, "asymmetry": 0.0, "Vzz_axis": "along c", "isotope": "201Hg", "quadrupole_coupling_size_MHz": 37.7, "highest_NQR_line_MHz": 18.8}, "H1": {"Vzz_1e21_V_per_m2": -0.014, "asymmetry": 0.0, "isotope": "2H", "quadrupole_coupling_size_MHz": 0.001, "highest_NQR_line_MHz": 0.0007}, "H2": {"Vzz_1e21_V_per_m2": 0.66, "asymmetry": 0.01, "isotope": "2H", "quadrupole_coupling_size_MHz": 0.046, "highest_NQR_line_MHz": 0.034}}}, "ground_state": {"method": "r²SCAN", "program": "dft", "energy_above_hull_meV_per_atom": 0, "magnetic_order": "none"}, "run_times": {"this_property": ["r²SCAN single point with electric field gradients (18 atoms, 5×5×5 k-mesh): 16 s on 4 vCPUs (Intel Xeon)."]}}